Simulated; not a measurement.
{"formula": "Sb4(P2Se6)3", "space_group": "P2_1/c", "property": "Bader charges", "method": {"name": "r²SCAN+rVV10, with Bader's analysis of the density", "program": "our DFT code", "known_error": "In our tests on over 100 crystals, our DFT code's and VASP's mean charges of an element differed by 0.01 e in the median, and by about 0.3 e at most, in perchlorates, where our DFT code's match a calculation with all the electrons."}, "notes": ["Sites are numbered by element in the order of the structure's list, and are given only where an element's atoms differ by 0.05 e or more.", "A Bader charge is not an oxidation state: in a salt it's usually smaller, and in an alloy it also counts how the atoms share the space.", "Our own script averages the atoms' charges, and gives any maximum of the density on a bond between two like atoms of a non-metal or metalloid to those atoms.", "The values leave out spin–orbit coupling.", "The remaining notes are on the crystal's structure and ground state.", "The gap in r²SCAN+rVV10 is typically 20 to 30% too narrow, by our tests."], "structure": {"cell": {"a": 9.553, "b": 7.49, "c": 22.884, "beta": 113.64}, "sites": [["Sb", "4e", 0.0531, 0.0906, 0.343], ["Sb", "4e", 0.3896, 0.2129, 0.6422], ["P", "4e", 0.0752, 0.0704, 0.1439], ["P", "4e", 0.2472, 0.6491, 0.6856], ["P", "4e", 0.4229, 0.5477, 0.9513], ["Se", "4e", 0.1255, 0.1526, 0.0608], ["Se", "4e", 0.1483, 0.0537, 0.8811], ["Se", "4e", 0.1491, 0.2258, 0.7176], ["Se", "4e", 0.1578, 0.6498, 0.1077], ["Se", "4e", 0.1985, 0.5766, 0.9575], ["Se", "4e", 0.2242, 0.7487, 0.2698], ["Se", "4e", 0.4327, 0.1423, 0.3829], ["Se", "4e", 0.4739, 0.5356, 0.7025], ["Se", "4e", 0.4823, 0.1834, 0.053]], "relaxed_in": "r²SCAN+rVV10", "starting_structure": "a calculated one from the Materials Project"}, "values": {"mean_charges_e": {"Sb": 1.06, "P": 0.4, "Se": -0.37}, "charges_of_unlike_sites_e": {"Se1": -0.34, "Se2": -0.33, "Se3": -0.4, "Se4": -0.37, "Se5": -0.39, "Se6": -0.39, "Se7": -0.38, "Se8": -0.35, "Se9": -0.37}, "mean_basin_volumes_Å3": {"Sb": 23.4, "P": 14.7, "Se": 31.4}}, "ground_state": {"method": "r²SCAN+rVV10", "program": "our DFT code", "energy_above_hull_meV_per_atom": 0, "magnetic_order": "none"}, "run_times": {"this_property": ["Our DFT code, r²SCAN+rVV10 single point with Bader charges (56 atoms, 32 k-points): 1.9 min on 16 vCPUs (AMD EPYC)."]}}